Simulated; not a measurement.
{"material": "amorphous La₆₉Sr₃₁ oxide", "family": "amorphous high-κ oxides", "design": {"base": "La", "second": "Sr", "second_percent": 31, "third": null, "third_percent": 0, "fourth": null, "fourth_percent": 0, "nitrogen": 0}, "nominal_atomic_percent": {"La": 29.42, "O": 57.36, "Sr": 13.22}, "method": "The learned potential PET-MAD-S 1.6 cooled 6 melts of about 102 atoms (starting temperature 3700 to 4200 K) at 82 to 800 K/ps, with its pressure corrected to DFT's, to 45% of their starting temperature, and then to 300 K in a few ps. r²SCAN+rVV10 then relaxed each glass's atoms and volume at 0 K. Springs kept the hot anions from pairing. So fast a quench leaves more disorder than a real glass has, and the composition may really crystallise or unmix. VASP then calculated the cells in r²SCAN+rVV10 at one k-point, without spin. A cell counts as relaxed if no force is over 0.15 eV/Å. A learned potential proposes how the ions follow a strain or a field, and directions in which it slides are pinned. That can leave one cell's modulus a fifth too high. The moduli are Voigt's averages, an upper bound. Neighbours are counted within 1.32 times the cation's usual distance to its three nearest anions, and their means are over the cations. The mean bond length averages each kind of bond's median. The formation energy is from the elements' crystals and molecules, whose runs had their own cutoff and k-meshes, with no correction. The electrons' responses are plain r²SCAN's. The spectrum is of independent electrons on a finer mesh, with the empty bands raised by HSE06's shift. Tauc's line is fitted where α is 30,000 to 200,000 per cm, and no gap is given where it ends well below the cells' lowest transitions. The index is at 633 nm, from ε∞ in a finite field, with that spectrum's dispersion.", "check_against_measurements": {"summary": "Against measurements on dense films and bulk glasses of oxides and oxynitrides, this method's mean error, and its root-mean-square error in a change, were: density 1% low and 5% (45 cases); Young's modulus 18% low and 21% (29 cases); index 1% high and 3% (34 cases); dielectric constant κ 3% low and 37% (76 cases); Tauc gap 13% low and 23% (31 cases, and 1 with no value). Over amorphous materials of all sorts, they were 1% high and 2% for 50 bond lengths, and 1% high and 13% for 53 coordination numbers. No formation energy or thermal conductivity was compared.", "properties": {"density": {"bar": "met", "least_change_taken_as_resolved": "12%"}, "Young's modulus": {"bar": "missed, with an error in a change of 21% (23% among films), against a bar of 11% and 64% for predicting no change", "least_change_taken_as_resolved": "26%"}, "refractive index": {"bar": "missed, with an error in a change of 4.1% among films, against a bar of 3.5% and 19% for predicting no change", "least_change_taken_as_resolved": "7%"}, "dielectric constant κ": {"bar": "missed, with an error in a change of 37% (45% among films), against a bar of 15% and 90% for predicting no change", "least_change_taken_as_resolved": "57%"}, "Tauc gap": {"bar": "missed, with an error in a change of 23%, against a bar of 9% and 39% for predicting no change", "least_change_taken_as_resolved": "26%"}, "mean bond length": {"bar": "missed, with an error in a change of 2.7% among films, against a bar of 2% and 22% for predicting no change", "least_change_taken_as_resolved": "4%"}, "mean coordination number": {"bar": "missed, with an error in a change of 13% (15% among films), against a bar of 10% and 69% for predicting no change", "least_change_taken_as_resolved": "17%"}}}, "known_limit": "In the comparison with measurements, five of nine films with much La or Zr had a calculated κ of 1.6 to 1.8 times the measured one, though two of LaLuO₃ had a third too little. So a rise in κ that comes from adding either may not be real.", "caution": "Some of these results are doubtful; see the notes after them.", "density_g_per_cm3": {"mean": 5.646, "standard_error": 0.034, "cells": 5}, "youngs_modulus_gpa": {"mean": 65.192, "standard_error": 3.702, "cells": 5}, "refractive_index": {"mean": 2.001, "standard_error": 0.001, "cells": 3}, "static_dielectric_constant": {"mean": 21.943, "standard_error": 0.951, "cells": 3}, "tauc_gap_ev": {"mean": 4.365, "standard_error": 0.048, "cells": 3}, "mean_coordination": {"mean": 5.858, "standard_error": 0.015, "cells": 5}, "mean_bond_length_angstrom": {"mean": 2.456, "standard_error": 0.002, "cells": 5}, "formation_energy_ev_per_atom": {"mean": -3.438, "standard_error": 0.005, "cells": 5}, "reuss_lower_bound_on_youngs_modulus_gpa": 44.433, "neighbours": {"La": {"O": {"number": 5.973, "median_distance_angstrom": 2.433}}, "O": {"La": {"number": 3.058, "median_distance_angstrom": 2.433}, "Sr": {"number": 1.3, "median_distance_angstrom": 2.511}}, "Sr": {"O": {"number": 5.603, "median_distance_angstrom": 2.511}}}, "spectrum": {"note": "Near and below the gap it includes the defect states that so fast a quench leaves.", "photon_energy_ev": [3.4, 3.9, 4.4, 4.9, 5.4, 5.9, 6.4, 6.9, 7.4], "epsilon_2": [0.0, 0.001, 0.072, 0.282, 0.628, 1.426, 2.625, 4.145, 5.019]}, "notes_on_the_results": {"remarks": ["2 of the 6 melts showed Bragg peaks at first, and ended amorphous only when cooled again, faster.", "1 of the 6 melts ended with crystallites or stacked layers, and is left out.", "HSE06's highest filled and lowest empty levels at Γ, which may be a defect's, lie 3.86, 4.18, 4.09 eV apart in the cells. It puts the six levels on each side of the gap 1.04 eV further apart, on average, than r²SCAN does.", "Tauc's line is fitted to the cells' mean r²SCAN spectrum of independent electrons, raised by that much, where α is 30,000 to 200,000 cm⁻¹. α first reaches 10,000 cm⁻¹ at 4.50 eV and 100,000 cm⁻¹ at 5.65 eV.", "The cells' own indices are 2.003, 2.001, 1.999, and those cells' mean density is 5.594 g/cm³."]}, "run_times": ["melt and quench on the learned potential PET-MAD-S 1.6 (with VASP's single points, to correct its pressure), 6 runs (101 to 103 atoms): 8,619 to 22,891 s each on 4 vCPUs (AMD EPYC).", "r²SCAN+rVV10 relaxation in VASP, 5 runs (101 to 103 atoms): 791 to 1,889 s each on 16 vCPUs (AMD EPYC, Intel Xeon).", "r²SCAN response to a field in VASP, 3 runs (101 to 103 atoms): 4,173 to 5,760 s each on 16 vCPUs (AMD EPYC).", "r²SCAN+rVV10 force constants in VASP, 3 runs (101 to 103 atoms): 1,142 to 1,441 s each on 16 vCPUs (Intel Xeon).", "r²SCAN+rVV10 elastic constants in VASP, 5 runs (101 to 103 atoms): 2,040 to 2,819 s each on 16 vCPUs (AMD EPYC, Intel Xeon).", "HSE06 levels in VASP, 3 runs (101 to 103 atoms): 634 to 954 s each on 16 vCPUs (AMD EPYC).", "r²SCAN optical spectrum in VASP, 3 runs (101 to 103 atoms): 1,880 to 2,337 s each on 16 vCPUs (AMD EPYC).", "r²SCAN response to a field in VASP (again, by damped steps, as the Born charges had missed their sum rule), 2 runs (101 to 103 atoms): 6,143 to 6,971 s each on 16 vCPUs (AMD EPYC)."]}